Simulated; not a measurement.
{"formula": "Rh3Ir", "space_group": "P4/mmm", "property": "plasma frequency and Fermi velocity", "method": {"name": "r²SCAN", "program": "The DFT code and BoltzTraP2 26.3.1", "known_error": "In our tests on 28 metals, its plasma frequencies missed the measured ones by 13% in the median and were mostly too high, most of all in the magnets Fe and FeSn, at 1.7 and 2.6 times the measured."}, "notes": ["BoltzTraP2 interpolated the bands from 2115 irreducible k-points. The sums over the Fermi surface are at 300 K, without spin–orbit coupling. The plasma frequency is Drude's, unscreened. All electrons are taken to have one mean free path λ, which isn't calculated. Correlations that make electrons heavier are left out."], "values": {"plasma_frequency_eV": 9.06, "rms_fermi_velocity_1e5_m_per_s": 6.24, "resistivity_times_mean_free_path_1e-16_ohm_m2": 3.97, "lowest_plasma_frequency_eV": 8.79, "highest_plasma_frequency_eV": 9.19, "resistivity_times_mean_free_path_along_best_axis_1e-16_ohm_m2": 3.85, "resistivity_times_mean_free_path_along_worst_axis_1e-16_ohm_m2": 4.23}, "structure": {"cell": {"a": 2.695, "c": 7.623}, "sites": [["Rh", "1a", 0, 0, 0], ["Rh", "2h", 0.5, 0.5, 0.2512], ["Ir", "1b", 0, 0, 0.5]], "relaxed_in": "r²SCAN", "starting_structure": "a calculated one from the Alexandria database"}, "ground_state": {"method": "r²SCAN", "program": "dft", "energy_above_hull_meV_per_atom": 9, "magnetic_order": "none"}, "notes_on_the_results": {"notes": ["The plasma frequency is 9.19 eV in the ab plane and 8.79 along c, with a root mean square of 9.06. On their own k-mesh, these sums have 1.12 states per eV and atom at the Fermi level.", "The resistivity times λ is 3.85 × 10⁻¹⁶ Ω m² in the ab plane and 4.23 along c, with a harmonic mean of 3.97.", "The remaining notes are on the crystal's structure and ground state.", "Another structure of this formula, one from the Materials Project in space group I4/mmm, lies 5 meV per atom below the crystal."]}, "run_times": {"this_property": ["r²SCAN single point with band energies, 6 runs (4 atoms, 768 k-points): from 12 s (bands at 140 k-points) to 21 s (bands at 320 k-points) on 4 vCPUs (Intel Xeon), summing to 1.8 min.", "r²SCAN single point with band energies, 2 runs (4 atoms, 768 k-points): 5 s (bands at 1,057 k-points) and 7 s (bands at 1,058 k-points) on 16 vCPUs (Intel Xeon).", "BoltzTraP2, band interpolation and Boltzmann transport, 4 runs (4 atoms, 11 bands): from 16 s (140 irreducible k-points) to 43 s (2,115 irreducible k-points) on 4 vCPUs (AMD EPYC), summing to 98 s.", "Together these used 17 vCPU-minutes."]}}